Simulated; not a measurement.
{"formula": "Zr4CuP", "space_group": "P4/mcc", "property": "dilute substitutional solute", "of": {"solute": "Mn"}, "method": {"name": "r²SCAN supercell, relaxed in a fixed cell and corrected for its strain", "program": "dft", "known_error": "In pure non-magnetic metals, plain r²SCAN missed 22 measured heats of solution by 0.13 eV on average and up to 0.5, 32 changes of volume by 0.6 Å³ and up to 3.8, with transition metals' the worst, and 18 bindings with a vacancy by 0.07 eV and up to 0.2, and all three heats at saturation were 0.3 to 0.7 eV too high; no compound was checked."}, "notes": ["One atom of Mn took the place of one of P or Cu or Zr in a supercell of 48 atoms that repeats every 10.6 Å, and the atoms were relaxed in the fixed cell. Each of three unlike sites was calculated."], "values": {"replaces": "P", "heat_of_solution_from_its_element_eV": -0.62, "chemical_potential_of_the_replaced_atom_for_that_heat_from_its_element_eV": -3.6, "heat_of_solution_at_saturation_eV": -0.4, "change_of_volume_Å3_per_solute_atom": 6.1, "solute_moment_μB": 2.8}, "structure": {"cell": {"a": 6.499, "c": 5.355}, "sites": [["Zr", "8m", 0.1599, 0.3465, 0], ["Cu", "2a", 0, 0, 0.25], ["P", "2c", 0.5, 0.5, 0.25]], "relaxed_in": "r²SCAN", "starting_structure": "a calculated one from the Materials Project"}, "ground_state": {"method": "r²SCAN", "program": "dft", "energy_above_hull_meV_per_atom": 65, "magnetic_order": "none"}, "notes_on_the_results": {"notes": ["Its heat of solution on P is −0.62 eV, counted from antiferromagnetic δ-Mn (space group Im-3m, lower in r²SCAN than its usual form), so dissolving it gives off heat. By these energies the host lies above a mixture of other phases, and so can't grow in equilibrium. The conditions that those would set stand in for its growth, with a chemical potential, counted from the element at 0 K, of −3.60 eV for P. The heat would be 0.20 eV on Cu and 0.96 eV on Zr. At saturation the heat on P is −0.40 eV, with chemical potentials, counted from the elements at 0 K, of −0.23 eV for Mn and −3.60 eV for P, in equilibrium with solid Zr₇Cu₁₀ from the Materials Project, solid Zr₂Cu from the Materials Project, solid Zr₃P from the Materials Project and solid ZrMn₂ from the Materials Project. With little or no cost even then, it may dissolve far beyond the dilute limit, or form a compound that isn't listed. The host lies 65 meV per atom above its competing phases of other formulas, and is taken as level with them for the chemical potentials, which is a convention: setting them by the host and some of those phases could move a heat by many times that much.", "With the Mn on P, relaxing moves the nearest atoms: 2 P by 0.28 Å inwards; 8 Zr by 0.06 Å outwards. The Mn stays on the site, and as nearest neighbours has 2 P at 2.40 Å and 8 Zr at 2.83 Å. By the cell's stress and the host's bulk modulus, each atom of Mn would swell the crystal by 6.1 Å³, or 32% of a mean atom's volume. For the fixed cell's strain, 0.01 eV has been taken off its energy there. The Mn has a moment of 2.78 μB. A real solute's may fluctuate or be screened, which this calculation can't show, and its size and heat depend on it. The cell has a net moment of 1.83 μB, along the solute's.", "On Cu the Mn would change the volume by +3.4 Å³, has a moment of 3.36 μB, and has 2 Cu at 2.65 Å and 8 Zr at 2.85 Å. On Zr it would change the volume by −5.2 Å³, has a moment of 3.92 μB, and has 2 Cu at 2.70 Å, 2 P at 2.81 Å and 3 Zr at 2.90 to 3.12 Å.", "No site between the atoms was calculated. Each cell was relaxed again after the Mn had been pushed 0.3 Å off its place, so that no symmetry could hold it. That gained no more than 0.02 eV. A lower form may still have been missed. Zero-point motion and the entropy of vibrations are left out."]}, "run_times": {"this_property": ["Choice of a supercell: 3 s on 16 vCPUs (AMD EPYC).", "r²SCAN single point, 9 runs: from 7 s (12 atoms, 768 k-points) to 5.4 min (48 atoms, 192 k-points, spin-polarised) on 16 vCPUs, summing to 15 min.", "r²SCAN relaxation in a fixed cell, 12 runs (48 atoms, 3×3×3 k-mesh): from 17 s (4 steps) to 9.2 min (spin-polarised, 5 steps) on 16 vCPUs, summing to 23 min.", "Together these used 10 vCPU-hours.", "Its runs, timed or not, include those on the perfect crystal, but not any shared ones behind its elements' energies and its competing phases."]}}